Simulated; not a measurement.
{"material": "amorphous Zn₀.₉Al₀.₁O₁.₀₅ on GaN", "family": "amorphous insulators on GaN and silicon carbide", "design": {"channel": "GaN", "host": "Zn", "guest": "Al", "share": 0.1, "nitrogen": 0}, "what": "one periodic stack of amorphous Zn₀.₉Al₀.₁O₁.₀₅ and GaN(0001), with two interfaces", "formula": "Al8Ga120Zn67H18N120O88", "method": "Quenched from the melt with the learned potential PET-MAD, and partly relaxed in r²SCAN with the channel's inner planes held. The barriers use this stack's line-up, HSE06 edges for the channel, and dielectric-dependent PBE0 edges for the vibrating glass. The channel is two mirrored halves, whose backs are capped with hydrogen and face each other across a gap.", "check_against_measurements": {"summary": "Barriers for holes were compared with 18 photoemission values from three groups, mostly of simple oxides on GaN. A change of insulator within one group's values was 0.63 eV off, against 1.03 eV for predicting no change, but among the metal oxides alone it was hardly better than predicting no change. Barriers for electrons failed the same check (1.6 eV off, no better than no change), and oxynitrides, the interface's own dipole and the other properties are unchecked.", "properties": {"barrier for holes": {"bar": "missed, with an error in a change of 0.63 eV, where 0.5 was allowed and predicting no change gives 1.03", "least_change_taken_as_resolved": "0.65 eV"}}, "failed": {"barrier for electrons": "an error in a change of 1.63 eV, against a bar of 0.50 and 1.60 for predicting no change"}}, "known_limit": "Against 12 measured cases on GaN and SiC, ten of this method's conduction edges were within about 0.8 eV, as often high as low. MgO's was about 3 eV too low, and that of an oxide of Al and Ti 1.5 eV too high. So a change in the barrier for electrons between insulators was no better than predicting none.", "caveats": ["By our own rule, a cell is partly crystallised if its cations' strongest Bragg peak is over half a perfect crystal's. Glassy ones have 0.15 to 0.4 of it, and some lie between.", "The hybrid's gaps of these glasses can miss those of real films by about 2 eV either way. Silica's is 9.9 eV against a measured 8.9 (Afanas'ev and Stesmans, 2000), and MgO's barriers on GaN are 2.3 eV for holes and 0.1 for electrons, against a measured 1.2 and 2.8 (Supardan and colleagues, 2019)."], "against_photoemission": "This very pair wasn't compared. In the check's ZnO on GaN, the barrier for holes is 0.71 eV below one group's measured value. This design may miss by another amount.", "quench_ps": 15.0, "partly_crystallised": false, "strongest_bragg_peak_of_the_cations": 0.457, "barriers_ev": {"electrons": -0.392, "holes": 0.58}, "r2scan_gap_at_one_k_point_ev": 1.712, "largest_force_left_ev_angstrom": 0.066, "structure_from_learned_potential": {"lattice_angstrom": [[9.567, 5.524, 0.0], [-9.567, 5.524, 0.0], [0.0, 0.0, 48.938]], "sites_fractional": [["Ga", 0.9981, 0.5039, 0.5744], ["Ga", 0.1679, 0.8397, 0.5723], ["Ga", 0.0036, 0.0067, 0.5727], ["Ga", 0.1681, 0.3382, 0.5738], ["Ga", 0.3335, 0.6742, 0.5727], ["Ga", 0.3335, 0.1726, 0.5737], ["Ga", 0.4986, 0.5029, 0.5731], ["Ga", 0.6695, 0.8353, 0.5726], ["Ga", 0.5011, 0.0018, 0.574], ["Ga", 0.6657, 0.3357, 0.5737], ["Ga", 0.8337, 0.6673, 0.5736], ["Ga", 0.8333, 0.17, 0.5736], ["N", 0.1644, 0.6698, 0.5603], ["N", 0.3365, 0.0062, 0.5605], ["N", 0.1684, 0.1726, 0.5597], ["N", 0.3332, 0.5058, 0.5604], ["N", 0.5033, 0.8374, 0.56], ["N", 0.5005, 0.3373, 0.5602], ["N", 0.6673, 0.6675, 0.5603], ["N", 0.8345, 0.0037, 0.5602], ["N", 0.6659, 0.1688, 0.5607], ["N", 0.8324, 0.5012, 0.5603], ["N", 0.999, 0.8361, 0.5603], ["N", 0.0005, 0.3378, 0.561], ["Ga", 0.166, 0.6665, 0.5204], ["Ga", 0.3343, 0.0013, 0.5205], ["Ga", 0.1672, 0.1676, 0.5202], ["Ga", 0.3333, 0.5006, 0.5204], ["Ga", 0.5006, 0.834, 0.5202], ["Ga", 0.5001, 0.3338, 0.5205], ["Ga", 0.6667, 0.6665, 0.5203], ["Ga", 0.8335, 0.0006, 0.5203], ["Ga", 0.6665, 0.1668, 0.5206], ["Ga", 0.8333, 0.5, 0.5205], ["Ga", 0.9996, 0.8335, 0.5203], ["Ga", 0.0003, 0.334, 0.5208], ["N", 0.0, 0.5, 0.5072], ["N", 0.1667, 0.8333, 0.5072], ["N", 0.0, 0.0, 0.5072], ["N", 0.1667, 0.3333, 0.5072], ["N", 0.3333, 0.6667, 0.5072], ["N", 0.3333, 0.1667, 0.5072], ["N", 0.5, 0.5, 0.5072], ["N", 0.6667, 0.8333, 0.5072], ["N", 0.5, 0.0, 0.5072], ["N", 0.6667, 0.3333, 0.5072], ["N", 0.8333, 0.6667, 0.5072], ["N", 0.8333, 0.1667, 0.5072], ["Ga", 0.0, 0.5, 0.4672], ["Ga", 0.1667, 0.8333, 0.4672], ["Ga", 0.0, 0.0, 0.4672], ["Ga", 0.1667, 0.3333, 0.4672], ["Ga", 0.3333, 0.6667, 0.4672], ["Ga", 0.3333, 0.1667, 0.4672], ["Ga", 0.5, 0.5, 0.4672], ["Ga", 0.6667, 0.8333, 0.4672], ["Ga", 0.5, 0.0, 0.4672], ["Ga", 0.6667, 0.3333, 0.4672], ["Ga", 0.8333, 0.6667, 0.4672], ["Ga", 0.8333, 0.1667, 0.4672], ["N", 0.1667, 0.6667, 0.4541], ["N", 0.3333, 1.0, 0.4541], ["N", 0.1667, 0.1667, 0.4541], ["N", 0.3333, 0.5, 0.4541], ["N", 0.5, 0.8333, 0.4541], ["N", 0.5, 0.3333, 0.4541], ["N", 0.6667, 0.6667, 0.4541], ["N", 0.8333, 1.0, 0.4541], ["N", 0.6667, 0.1667, 0.4541], ["N", 0.8333, 0.5, 0.4541], ["N", 0.0, 0.8333, 0.4541], ["N", 1.0, 0.3333, 0.4541], ["Ga", 0.1667, 0.6667, 0.4141], ["Ga", 0.3333, 1.0, 0.4141], ["Ga", 0.1667, 0.1667, 0.4141], ["Ga", 0.3333, 0.5, 0.4141], ["Ga", 0.5, 0.8333, 0.4141], ["Ga", 0.5, 0.3333, 0.4141], ["Ga", 0.6667, 0.6667, 0.4141], ["Ga", 0.8333, 1.0, 0.4141], ["Ga", 0.6667, 0.1667, 0.4141], ["Ga", 0.8333, 0.5, 0.4141], ["Ga", 0.0, 0.8333, 0.4141], ["Ga", 1.0, 0.3333, 0.4141], ["N", 0.0, 0.5, 0.401], ["N", 0.1667, 0.8333, 0.401], ["N", 0.0, 0.0, 0.401], ["N", 0.1667, 0.3333, 0.401], ["N", 0.3333, 0.6667, 0.401], ["N", 0.3333, 0.1667, 0.401], ["N", 0.5, 0.5, 0.401], ["N", 0.6667, 0.8333, 0.401], ["N", 0.5, 0.0, 0.401], ["N", 0.6667, 0.3333, 0.401], ["N", 0.8333, 0.6667, 0.401], ["N", 0.8333, 0.1667, 0.401], ["Ga", 0.0, 0.5, 0.3611], ["Ga", 0.1667, 0.8333, 0.3611], ["Ga", 0.0, 0.0, 0.3611], ["Ga", 0.1667, 0.3333, 0.3611], ["Ga", 0.3333, 0.6667, 0.3611], ["Ga", 0.3333, 0.1667, 0.3611], ["Ga", 0.5, 0.5, 0.3611], ["Ga", 0.6667, 0.8333, 0.3611], ["Ga", 0.5, 0.0, 0.3611], ["Ga", 0.6667, 0.3333, 0.3611], ["Ga", 0.8333, 0.6667, 0.3611], ["Ga", 0.8333, 0.1667, 0.3611], ["N", 0.1667, 0.6667, 0.348], ["N", 0.3333, 1.0, 0.348], ["N", 0.1667, 0.1667, 0.348], ["N", 0.3333, 0.5, 0.348], ["N", 0.5, 0.8333, 0.348], ["N", 0.5, 0.3333, 0.348], ["N", 0.6667, 0.6667, 0.348], ["N", 0.8333, 1.0, 0.348], ["N", 0.6667, 0.1667, 0.348], ["N", 0.8333, 0.5, 0.348], ["N", 0.0, 0.8333, 0.348], ["N", 1.0, 0.3333, 0.348], ["H", 0.3333, 1.0, 0.3271], ["H", 0.1667, 0.1667, 0.3271], ["H", 0.3333, 0.5, 0.3271], ["H", 0.5, 0.8333, 0.3271], ["H", 0.6667, 0.6667, 0.3271], ["H", 0.6667, 0.1667, 0.3271], ["H", 0.8333, 0.5, 0.3271], ["H", 0.0, 0.8333, 0.3271], ["H", 1.0, 0.3333, 0.3271], ["Ga", 0.9983, 0.5001, 0.998], ["Ga", 0.1648, 0.831, 0.999], ["Ga", 0.0069, 0.001, 0.0017], ["Ga", 0.1696, 0.3359, 0.9999], ["Ga", 0.3353, 0.6686, 0.9975], ["Ga", 0.3351, 0.167, 0.0008], ["Ga", 0.4986, 0.5011, 0.9996], ["Ga", 0.6628, 0.8316, 0.0014], ["Ga", 0.4988, 0.9999, 0.9998], ["Ga", 0.6666, 0.3369, 0.9991], ["Ga", 0.832, 0.6675, 0.9995], ["Ga", 0.8339, 0.1672, 0.0073], ["N", 0.1662, 0.6643, 0.0118], ["N", 0.3318, 0.9975, 0.0131], ["N", 0.1696, 0.1701, 0.014], ["N", 0.3337, 0.5037, 0.0129], ["N", 0.4982, 0.8344, 0.0133], ["N", 0.5013, 0.3352, 0.0132], ["N", 0.6662, 0.6671, 0.0134], ["N", 0.8346, 0.9997, 0.0134], ["N", 0.6663, 0.1684, 0.0128], ["N", 0.8337, 0.5007, 0.0126], ["N", 0.9999, 0.8309, 0.0135], ["N", 0.0005, 0.3352, 0.013], ["Ga", 0.1672, 0.6666, 0.052], ["Ga", 0.3324, 0.9992, 0.0529], ["Ga", 0.1677, 0.1677, 0.0534], ["Ga", 0.3341, 0.5014, 0.0526], ["Ga", 0.4987, 0.8328, 0.0529], ["Ga", 0.5002, 0.334, 0.0529], ["Ga", 0.6667, 0.6659, 0.0531], ["Ga", 0.8335, 0.9982, 0.054], ["Ga", 0.6645, 0.167, 0.0537], ["Ga", 0.8338, 0.5003, 0.0525], ["Ga", 0.0002, 0.8321, 0.0531], ["Ga", 0.0024, 0.3361, 0.0536], ["N", 0.0, 0.5, 0.0661], ["N", 0.1667, 0.8333, 0.0661], ["N", 0.0, 0.0, 0.0661], ["N", 0.1667, 0.3333, 0.0661], ["N", 0.3333, 0.6667, 0.0661], ["N", 0.3333, 0.1667, 0.0661], ["N", 0.5, 0.5, 0.0661], ["N", 0.6667, 0.8333, 0.0661], ["N", 0.5, 0.0, 0.0661], ["N", 0.6667, 0.3333, 0.0661], ["N", 0.8333, 0.6667, 0.0661], ["N", 0.8333, 0.1667, 0.0661], ["Ga", 0.0, 0.5, 0.1061], ["Ga", 0.1667, 0.8333, 0.1061], ["Ga", 0.0, 0.0, 0.1061], ["Ga", 0.1667, 0.3333, 0.1061], ["Ga", 0.3333, 0.6667, 0.1061], ["Ga", 0.3333, 0.1667, 0.1061], ["Ga", 0.5, 0.5, 0.1061], ["Ga", 0.6667, 0.8333, 0.1061], ["Ga", 0.5, 0.0, 0.1061], ["Ga", 0.6667, 0.3333, 0.1061], ["Ga", 0.8333, 0.6667, 0.1061], ["Ga", 0.8333, 0.1667, 0.1061], ["N", 0.1667, 0.6667, 0.1192], ["N", 0.3333, 1.0, 0.1192], ["N", 0.1667, 0.1667, 0.1192], ["N", 0.3333, 0.5, 0.1192], ["N", 0.5, 0.8333, 0.1192], ["N", 0.5, 0.3333, 0.1192], ["N", 0.6667, 0.6667, 0.1192], ["N", 0.8333, 1.0, 0.1192], ["N", 0.6667, 0.1667, 0.1192], ["N", 0.8333, 0.5, 0.1192], ["N", 0.0, 0.8333, 0.1192], ["N", 1.0, 0.3333, 0.1192], ["Ga", 0.1667, 0.6667, 0.1592], ["Ga", 0.3333, 1.0, 0.1592], ["Ga", 0.1667, 0.1667, 0.1592], ["Ga", 0.3333, 0.5, 0.1592], ["Ga", 0.5, 0.8333, 0.1592], ["Ga", 0.5, 0.3333, 0.1592], ["Ga", 0.6667, 0.6667, 0.1592], ["Ga", 0.8333, 1.0, 0.1592], ["Ga", 0.6667, 0.1667, 0.1592], ["Ga", 0.8333, 0.5, 0.1592], ["Ga", 0.0, 0.8333, 0.1592], ["Ga", 1.0, 0.3333, 0.1592], ["N", 0.0, 0.5, 0.1723], ["N", 0.1667, 0.8333, 0.1723], ["N", 0.0, 0.0, 0.1723], ["N", 0.1667, 0.3333, 0.1723], ["N", 0.3333, 0.6667, 0.1723], ["N", 0.3333, 0.1667, 0.1723], ["N", 0.5, 0.5, 0.1723], ["N", 0.6667, 0.8333, 0.1723], ["N", 0.5, 0.0, 0.1723], ["N", 0.6667, 0.3333, 0.1723], ["N", 0.8333, 0.6667, 0.1723], ["N", 0.8333, 0.1667, 0.1723], ["Ga", 0.0, 0.5, 0.2123], ["Ga", 0.1667, 0.8333, 0.2123], ["Ga", 0.0, 0.0, 0.2123], ["Ga", 0.1667, 0.3333, 0.2123], ["Ga", 0.3333, 0.6667, 0.2123], ["Ga", 0.3333, 0.1667, 0.2123], ["Ga", 0.5, 0.5, 0.2123], ["Ga", 0.6667, 0.8333, 0.2123], ["Ga", 0.5, 0.0, 0.2123], ["Ga", 0.6667, 0.3333, 0.2123], ["Ga", 0.8333, 0.6667, 0.2123], ["Ga", 0.8333, 0.1667, 0.2123], ["N", 0.1667, 0.6667, 0.2254], ["N", 0.3333, 1.0, 0.2254], ["N", 0.1667, 0.1667, 0.2254], ["N", 0.3333, 0.5, 0.2254], ["N", 0.5, 0.8333, 0.2254], ["N", 0.5, 0.3333, 0.2254], ["N", 0.6667, 0.6667, 0.2254], ["N", 0.8333, 1.0, 0.2254], ["N", 0.6667, 0.1667, 0.2254], ["N", 0.8333, 0.5, 0.2254], ["N", 0.0, 0.8333, 0.2254], ["N", 1.0, 0.3333, 0.2254], ["H", 0.3333, 1.0, 0.2462], ["H", 0.1667, 0.1667, 0.2462], ["H", 0.3333, 0.5, 0.2462], ["H", 0.5, 0.8333, 0.2462], ["H", 0.6667, 0.6667, 0.2462], ["H", 0.6667, 0.1667, 0.2462], ["H", 0.8333, 0.5, 0.2462], ["H", 0.0, 0.8333, 0.2462], ["H", 1.0, 0.3333, 0.2462], ["O", 0.0948, 0.0566, 0.7087], ["Zn", 0.0039, 0.7413, 0.7795], ["O", 0.5303, 0.6202, 0.9104], ["O", 0.3353, 0.6995, 0.6103], ["Zn", 0.8534, 0.059, 0.8376], ["Zn", 0.0585, 0.0423, 0.7806], ["Zn", 0.4452, 0.891, 0.7284], ["O", 0.6633, 0.8408, 0.9637], ["O", 0.3396, 0.708, 0.7107], ["Zn", 0.1681, 0.034, 0.8291], ["O", 0.1772, 0.3449, 0.6118], ["O", 0.8656, 0.067, 0.8776], ["Zn", 0.6939, 0.3275, 0.886], ["Zn", 0.4157, 0.0462, 0.6891], ["Zn", 0.2935, 0.3569, 0.774], ["Zn", 0.9575, 0.3892, 0.698], ["O", 0.5152, 0.446, 0.8573], ["O", 0.8416, 0.0369, 0.6568], ["Zn", 0.8797, 0.7931, 0.8349], ["Zn", 0.6466, 0.3416, 0.6841], ["O", 0.3225, 0.55, 0.764], ["Zn", 0.2052, 0.7792, 0.8361], ["Al", 0.9003, 0.6367, 0.8805], ["Zn", 0.8934, 0.5561, 0.7308], ["Zn", 0.504, 0.1784, 0.6326], ["Al", 0.4798, 0.7062, 0.7756], ["Zn", 0.9922, 0.4493, 0.8366], ["Al", 0.5263, 0.8488, 0.8343], ["O", 0.3387, 0.1634, 0.9635], ["O", 0.9698, 0.9875, 0.8205], ["O", 0.348, 0.6855, 0.9596], ["Zn", 0.1705, 0.8872, 0.8871], ["Zn", 0.3068, 0.1657, 0.8992], ["Zn", 0.7368, 0.1976, 0.731], ["O", 0.7258, 0.6366, 0.8159], ["O", 0.3286, 0.5137, 0.6538], ["Zn", 0.6609, 0.4978, 0.6292], ["Zn", 0.0197, 0.6975, 0.6307], ["O", 0.7821, 0.2128, 0.7693], ["O", 0.2283, 0.3498, 0.7103], ["Zn", 0.5166, 0.4875, 0.679], ["O", 0.4352, 0.1, 0.914], ["O", 0.983, 0.8505, 0.6546], ["O", 0.117, 0.9905, 0.9142], ["O", 0.3196, 0.3122, 0.9202], ["Zn", 0.7811, 0.8005, 0.74], ["O", 0.9157, 0.151, 0.9312], ["O", 0.5869, 0.0478, 0.7078], ["Zn", 0.6895, 0.1917, 0.8323], ["O", 0.011, 0.3825, 0.6604], ["Zn", 0.4782, 0.2457, 0.7958], ["O", 0.9646, 0.8756, 0.757], ["Zn", 0.0272, 0.3532, 0.9392], ["O", 0.4651, 0.345, 0.6534], ["Al", 0.5906, 0.5287, 0.8896], ["O", 0.09, 0.23, 0.7699], ["O", 0.9571, 0.6449, 0.9143], ["Zn", 0.9532, 0.9902, 0.6804], ["O", 0.6642, 0.3401, 0.9613], ["O", 0.4954, 0.9882, 0.6124], ["O", 0.2771, 0.9319, 0.7174], ["O", 0.9986, 0.7473, 0.7139], ["O", 0.4922, 0.8624, 0.7644], ["Zn", 0.426, 0.2394, 0.8493], ["O", 0.8297, 0.1689, 0.6115], ["O", 0.6682, 0.3347, 0.8109], ["Zn", 0.5598, 0.6226, 0.8352], ["O", 0.8938, 0.1918, 0.7111], ["O", 0.6318, 0.4263, 0.9111], ["Zn", 0.6628, 0.811, 0.8932], ["Zn", 0.9983, 0.1718, 0.6297], ["O", 0.8475, 0.4757, 0.8619], ["Zn", 0.8344, 0.332, 0.6316], ["Zn", 0.7065, 0.481, 0.8377], ["Zn", 0.4583, 0.9853, 0.8845], ["O", 0.3165, 0.2151, 0.8156], ["Zn", 0.607, 0.1742, 0.9376], ["O", 0.201, 0.7144, 0.6518], ["Zn", 0.1467, 0.5651, 0.7651], ["O", 0.4737, 0.1007, 0.7724], ["O", 0.1676, 0.3372, 0.9628], ["O", 0.1777, 0.5098, 0.918], ["O", 0.1553, 0.6004, 0.8505], ["O", 0.4746, 0.3772, 0.768], ["Zn", 0.4128, 0.1951, 0.7434], ["O", 0.1522, 0.8689, 0.8084], ["Zn", 0.8143, 0.3987, 0.7828], ["Zn", 0.3189, 0.9884, 0.9445], ["O", 0.9899, 0.4901, 0.9602], ["Al", 0.3293, 0.3402, 0.6304], ["O", 0.4696, 0.703, 0.8116], ["O", 0.1676, 0.7517, 0.7611], ["O", 0.5312, 0.819, 0.6574], ["O", 0.7531, 0.6552, 0.8751], ["O", 0.0172, 0.0012, 0.9645], ["O", 0.1606, 0.8248, 0.9607], ["O", 0.1834, 0.2065, 0.6551], ["Zn", 0.1692, 0.6657, 0.94], ["Zn", 0.7479, 0.11, 0.6804], ["Zn", 0.8443, 0.9751, 0.9494], ["O", 0.7636, 0.2504, 0.912], ["O", 0.0118, 0.4699, 0.7943], ["Zn", 0.4865, 0.672, 0.6268], ["O", 0.8321, 0.5695, 0.7675], ["O", 0.7969, 0.8362, 0.7019], ["Zn", 0.8522, 0.8456, 0.6259], ["Zn", 0.652, 0.5546, 0.777], ["Zn", 0.3498, 0.5421, 0.7232], ["Zn", 0.2764, 0.2088, 0.6906], ["Zn", 0.8269, 0.5031, 0.9413], ["O", 0.8939, 0.2499, 0.8288], ["O", 0.4005, 0.8765, 0.8501], ["Zn", 0.1679, 0.719, 0.7171], ["O", 0.0116, 0.0162, 0.6104], ["O", 0.6638, 0.337, 0.6117], ["Zn", 0.6202, 0.7829, 0.6867], ["Zn", 0.057, 0.2029, 0.7283], ["O", 0.0545, 0.5169, 0.7281], ["O", 0.0206, 0.7815, 0.8601], ["Zn", 0.6626, 0.6738, 0.9439], ["O", 0.6824, 0.2214, 0.6592], ["O", 0.4865, 0.501, 0.6115], ["Zn", 0.1749, 0.0213, 0.6333], ["O", 0.623, 0.799, 0.8554], ["O", 0.6758, 0.8271, 0.6109], ["Zn", 0.2899, 0.9369, 0.7759], ["O", 0.5662, 0.184, 0.8612], ["O", 0.4987, 0.5085, 0.9621], ["Al", 0.7871, 0.1086, 0.9053], ["O", 0.6558, 0.0071, 0.8187], ["Zn", 0.3373, 0.6874, 0.6721], ["O", 0.3316, 0.1916, 0.6113], ["O", 0.9909, 0.5105, 0.6128], ["O", 0.3485, 0.0087, 0.6518], ["Zn", 0.6125, 0.0428, 0.7811], ["O", 0.2693, 0.8053, 0.9052], ["Zn", 0.5087, 0.851, 0.943], ["O", 0.6292, 0.7055, 0.7638], ["Zn", 0.1746, 0.1742, 0.9471], ["Al", 0.114, 0.9316, 0.7299], ["O", 0.7226, 0.5403, 0.6686], ["O", 0.5271, 0.6054, 0.7058], ["O", 0.4515, 0.2324, 0.705], ["Zn", 0.669, 0.9868, 0.6296], ["O", 0.1804, 0.8563, 0.6101], ["O", 0.7769, 0.3771, 0.7135], ["Zn", 0.9889, 0.8168, 0.9391], ["Zn", 0.4895, 0.3437, 0.9429], ["Al", 0.3242, 0.8574, 0.6292], ["O", 0.8186, 0.846, 0.919], ["O", 0.6135, 0.9557, 0.9091], ["Zn", 0.8708, 0.7117, 0.6835], ["Zn", 0.9611, 0.27, 0.7899], ["O", 0.22, 0.0612, 0.7572], ["O", 0.8343, 0.6646, 0.6119], ["O", 0.8245, 0.6667, 0.9618], ["Zn", 0.1619, 0.5246, 0.6307], ["O", 0.5038, 0.0084, 0.962], ["Zn", 0.2059, 0.6221, 0.8868], ["Zn", 0.1643, 0.3633, 0.6739], ["O", 0.2592, 0.0687, 0.865], ["Zn", 0.9707, 0.0034, 0.8973], ["Zn", 0.339, 0.4987, 0.9347]]}, "structure_after_r2scan": {"lattice_angstrom": [[9.567, 5.524, 0.0], [-9.567, 5.524, 0.0], [0.0, 0.0, 48.938]], "sites_fractional": [["Ga", 0.9975, 0.5006, 0.5746], ["Ga", 0.167, 0.8358, 0.5723], ["Ga", 0.0029, 0.0028, 0.5728], ["Ga", 0.1674, 0.3343, 0.5738], ["Ga", 0.3331, 0.6704, 0.5727], ["Ga", 0.333, 0.169, 0.5735], ["Ga", 0.4982, 0.4994, 0.5731], ["Ga", 0.6686, 0.8318, 0.5726], ["Ga", 0.5004, 0.9979, 0.574], ["Ga", 0.6653, 0.3318, 0.5738], ["Ga", 0.832, 0.6634, 0.5736], ["Ga", 0.833, 0.1663, 0.5736], ["N", 0.164, 0.6666, 0.5603], ["N", 0.3357, 0.0026, 0.5605], ["N", 0.1676, 0.169, 0.5597], ["N", 0.3326, 0.5023, 0.5604], ["N", 0.5026, 0.8341, 0.5599], ["N", 0.5003, 0.3342, 0.5602], ["N", 0.6664, 0.6642, 0.5601], ["N", 0.8343, 0.0004, 0.5602], ["N", 0.6655, 0.1651, 0.5607], ["N", 0.832, 0.4979, 0.5604], ["N", 0.9984, 0.8325, 0.5604], ["N", 0.0002, 0.3349, 0.5611], ["Ga", 0.1659, 0.6662, 0.5204], ["Ga", 0.3342, 0.0009, 0.5206], ["Ga", 0.167, 0.1673, 0.5203], ["Ga", 0.3331, 0.5002, 0.5205], ["Ga", 0.5005, 0.8338, 0.5203], ["Ga", 0.5002, 0.3335, 0.5205], ["Ga", 0.6667, 0.6661, 0.5203], ["Ga", 0.8336, 0.0003, 0.5204], ["Ga", 0.6663, 0.1664, 0.5207], ["Ga", 0.8333, 0.4997, 0.5206], ["Ga", 0.9995, 0.8331, 0.5204], ["Ga", 0.0003, 0.3338, 0.5209], ["N", 0.0, 0.5, 0.5072], ["N", 0.1667, 0.8333, 0.5072], ["N", 0.0, 0.0, 0.5072], ["N", 0.1667, 0.3333, 0.5072], ["N", 0.3333, 0.6667, 0.5072], ["N", 0.3333, 0.1667, 0.5072], ["N", 0.5, 0.5, 0.5072], ["N", 0.6667, 0.8333, 0.5072], ["N", 0.5, 0.0, 0.5072], ["N", 0.6667, 0.3333, 0.5072], ["N", 0.8333, 0.6667, 0.5072], ["N", 0.8333, 0.1667, 0.5072], ["Ga", 0.0, 0.5, 0.4672], ["Ga", 0.1667, 0.8333, 0.4672], ["Ga", 0.0, 0.0, 0.4672], ["Ga", 0.1667, 0.3333, 0.4672], ["Ga", 0.3333, 0.6667, 0.4672], ["Ga", 0.3333, 0.1667, 0.4672], ["Ga", 0.5, 0.5, 0.4672], ["Ga", 0.6667, 0.8333, 0.4672], ["Ga", 0.5, 0.0, 0.4672], ["Ga", 0.6667, 0.3333, 0.4672], ["Ga", 0.8333, 0.6667, 0.4672], ["Ga", 0.8333, 0.1667, 0.4672], ["N", 0.1667, 0.6667, 0.4541], ["N", 0.3333, 1.0, 0.4541], ["N", 0.1667, 0.1667, 0.4541], ["N", 0.3333, 0.5, 0.4541], ["N", 0.5, 0.8333, 0.4541], ["N", 0.5, 0.3333, 0.4541], ["N", 0.6667, 0.6667, 0.4541], ["N", 0.8333, 1.0, 0.4541], ["N", 0.6667, 0.1667, 0.4541], ["N", 0.8333, 0.5, 0.4541], ["N", 0.0, 0.8333, 0.4541], ["N", 1.0, 0.3333, 0.4541], ["Ga", 0.1667, 0.6667, 0.4141], ["Ga", 0.3333, 1.0, 0.4141], ["Ga", 0.1667, 0.1667, 0.4141], ["Ga", 0.3333, 0.5, 0.4141], ["Ga", 0.5, 0.8333, 0.4141], ["Ga", 0.5, 0.3333, 0.4141], ["Ga", 0.6667, 0.6667, 0.4141], ["Ga", 0.8333, 1.0, 0.4141], ["Ga", 0.6667, 0.1667, 0.4141], ["Ga", 0.8333, 0.5, 0.4141], ["Ga", 0.0, 0.8333, 0.4141], ["Ga", 1.0, 0.3333, 0.4141], ["N", 0.0, 0.5, 0.401], ["N", 0.1667, 0.8333, 0.401], ["N", 0.0, 0.0, 0.401], ["N", 0.1667, 0.3333, 0.401], ["N", 0.3333, 0.6667, 0.401], ["N", 0.3333, 0.1667, 0.401], ["N", 0.5, 0.5, 0.401], ["N", 0.6667, 0.8333, 0.401], ["N", 0.5, 0.0, 0.401], ["N", 0.6667, 0.3333, 0.401], ["N", 0.8333, 0.6667, 0.401], ["N", 0.8333, 0.1667, 0.401], ["Ga", 0.0, 0.5, 0.3611], ["Ga", 0.1667, 0.8333, 0.3611], ["Ga", 0.0, 0.0, 0.3611], ["Ga", 0.1667, 0.3333, 0.3611], ["Ga", 0.3333, 0.6667, 0.3611], ["Ga", 0.3333, 0.1667, 0.3611], ["Ga", 0.5, 0.5, 0.3611], ["Ga", 0.6667, 0.8333, 0.3611], ["Ga", 0.5, 0.0, 0.3611], ["Ga", 0.6667, 0.3333, 0.3611], ["Ga", 0.8333, 0.6667, 0.3611], ["Ga", 0.8333, 0.1667, 0.3611], ["N", 0.1667, 0.6667, 0.348], ["N", 0.3333, 1.0, 0.348], ["N", 0.1667, 0.1667, 0.348], ["N", 0.3333, 0.5, 0.348], ["N", 0.5, 0.8333, 0.348], ["N", 0.5, 0.3333, 0.348], ["N", 0.6667, 0.6667, 0.348], ["N", 0.8333, 1.0, 0.348], ["N", 0.6667, 0.1667, 0.348], ["N", 0.8333, 0.5, 0.348], ["N", 0.0, 0.8333, 0.348], ["N", 1.0, 0.3333, 0.348], ["H", 0.3333, 1.0, 0.3271], ["H", 0.1667, 0.1667, 0.3271], ["H", 0.3333, 0.5, 0.3271], ["H", 0.5, 0.8333, 0.3271], ["H", 0.6667, 0.6667, 0.3271], ["H", 0.6667, 0.1667, 0.3271], ["H", 0.8333, 0.5, 0.3271], ["H", 0.0, 0.8333, 0.3271], ["H", 1.0, 0.3333, 0.3271], ["Ga", 0.9982, 0.4982, 0.9979], ["Ga", 0.1643, 0.829, 0.9986], ["Ga", 0.007, 0.9996, 0.0014], ["Ga", 0.1695, 0.3344, 0.9998], ["Ga", 0.3348, 0.6672, 0.9973], ["Ga", 0.3351, 0.1655, 0.0006], ["Ga", 0.498, 0.4994, 0.9992], ["Ga", 0.6624, 0.8298, 0.0012], ["Ga", 0.4987, 0.9984, 0.9998], ["Ga", 0.6663, 0.3353, 0.9989], ["Ga", 0.8319, 0.6656, 0.9993], ["Ga", 0.834, 0.1663, 0.007], ["N", 0.1661, 0.6631, 0.0117], ["N", 0.3314, 0.9958, 0.013], ["N", 0.1696, 0.1686, 0.0139], ["N", 0.3338, 0.5025, 0.0127], ["N", 0.4981, 0.8329, 0.0133], ["N", 0.5011, 0.3341, 0.0131], ["N", 0.6659, 0.6653, 0.0132], ["N", 0.8346, 0.9983, 0.0132], ["N", 0.6661, 0.1671, 0.0128], ["N", 0.8337, 0.4992, 0.0125], ["N", 0.9998, 0.8294, 0.0133], ["N", 0.0009, 0.334, 0.0131], ["Ga", 0.1671, 0.6665, 0.0519], ["Ga", 0.3322, 0.9989, 0.0527], ["Ga", 0.1677, 0.1676, 0.0532], ["Ga", 0.3341, 0.5013, 0.0524], ["Ga", 0.4986, 0.8326, 0.0528], ["Ga", 0.5001, 0.334, 0.0527], ["Ga", 0.6665, 0.6656, 0.0529], ["Ga", 0.8335, 0.998, 0.0538], ["Ga", 0.6644, 0.1669, 0.0535], ["Ga", 0.8337, 0.5002, 0.0524], ["Ga", 0.0002, 0.8318, 0.0529], ["Ga", 0.0025, 0.3361, 0.0535], ["N", 0.0, 0.5, 0.0661], ["N", 0.1667, 0.8333, 0.0661], ["N", 0.0, 0.0, 0.0661], ["N", 0.1667, 0.3333, 0.0661], ["N", 0.3333, 0.6667, 0.0661], ["N", 0.3333, 0.1667, 0.0661], ["N", 0.5, 0.5, 0.0661], ["N", 0.6667, 0.8333, 0.0661], ["N", 0.5, 0.0, 0.0661], ["N", 0.6667, 0.3333, 0.0661], ["N", 0.8333, 0.6667, 0.0661], ["N", 0.8333, 0.1667, 0.0661], ["Ga", 0.0, 0.5, 0.1061], ["Ga", 0.1667, 0.8333, 0.1061], ["Ga", 0.0, 0.0, 0.1061], ["Ga", 0.1667, 0.3333, 0.1061], ["Ga", 0.3333, 0.6667, 0.1061], ["Ga", 0.3333, 0.1667, 0.1061], ["Ga", 0.5, 0.5, 0.1061], ["Ga", 0.6667, 0.8333, 0.1061], ["Ga", 0.5, 0.0, 0.1061], ["Ga", 0.6667, 0.3333, 0.1061], ["Ga", 0.8333, 0.6667, 0.1061], ["Ga", 0.8333, 0.1667, 0.1061], ["N", 0.1667, 0.6667, 0.1192], ["N", 0.3333, 1.0, 0.1192], ["N", 0.1667, 0.1667, 0.1192], ["N", 0.3333, 0.5, 0.1192], ["N", 0.5, 0.8333, 0.1192], ["N", 0.5, 0.3333, 0.1192], ["N", 0.6667, 0.6667, 0.1192], ["N", 0.8333, 1.0, 0.1192], ["N", 0.6667, 0.1667, 0.1192], ["N", 0.8333, 0.5, 0.1192], ["N", 0.0, 0.8333, 0.1192], ["N", 1.0, 0.3333, 0.1192], ["Ga", 0.1667, 0.6667, 0.1592], ["Ga", 0.3333, 1.0, 0.1592], ["Ga", 0.1667, 0.1667, 0.1592], ["Ga", 0.3333, 0.5, 0.1592], ["Ga", 0.5, 0.8333, 0.1592], ["Ga", 0.5, 0.3333, 0.1592], ["Ga", 0.6667, 0.6667, 0.1592], ["Ga", 0.8333, 1.0, 0.1592], ["Ga", 0.6667, 0.1667, 0.1592], ["Ga", 0.8333, 0.5, 0.1592], ["Ga", 0.0, 0.8333, 0.1592], ["Ga", 1.0, 0.3333, 0.1592], ["N", 0.0, 0.5, 0.1723], ["N", 0.1667, 0.8333, 0.1723], ["N", 0.0, 0.0, 0.1723], ["N", 0.1667, 0.3333, 0.1723], ["N", 0.3333, 0.6667, 0.1723], ["N", 0.3333, 0.1667, 0.1723], ["N", 0.5, 0.5, 0.1723], ["N", 0.6667, 0.8333, 0.1723], ["N", 0.5, 0.0, 0.1723], ["N", 0.6667, 0.3333, 0.1723], ["N", 0.8333, 0.6667, 0.1723], ["N", 0.8333, 0.1667, 0.1723], ["Ga", 0.0, 0.5, 0.2123], ["Ga", 0.1667, 0.8333, 0.2123], ["Ga", 0.0, 0.0, 0.2123], ["Ga", 0.1667, 0.3333, 0.2123], ["Ga", 0.3333, 0.6667, 0.2123], ["Ga", 0.3333, 0.1667, 0.2123], ["Ga", 0.5, 0.5, 0.2123], ["Ga", 0.6667, 0.8333, 0.2123], ["Ga", 0.5, 0.0, 0.2123], ["Ga", 0.6667, 0.3333, 0.2123], ["Ga", 0.8333, 0.6667, 0.2123], ["Ga", 0.8333, 0.1667, 0.2123], ["N", 0.1667, 0.6667, 0.2254], ["N", 0.3333, 1.0, 0.2254], ["N", 0.1667, 0.1667, 0.2254], ["N", 0.3333, 0.5, 0.2254], ["N", 0.5, 0.8333, 0.2254], ["N", 0.5, 0.3333, 0.2254], ["N", 0.6667, 0.6667, 0.2254], ["N", 0.8333, 1.0, 0.2254], ["N", 0.6667, 0.1667, 0.2254], ["N", 0.8333, 0.5, 0.2254], ["N", 0.0, 0.8333, 0.2254], ["N", 1.0, 0.3333, 0.2254], ["H", 0.3333, 1.0, 0.2462], ["H", 0.1667, 0.1667, 0.2462], ["H", 0.3333, 0.5, 0.2462], ["H", 0.5, 0.8333, 0.2462], ["H", 0.6667, 0.6667, 0.2462], ["H", 0.6667, 0.1667, 0.2462], ["H", 0.8333, 0.5, 0.2462], ["H", 0.0, 0.8333, 0.2462], ["H", 1.0, 0.3333, 0.2462], ["O", 0.0922, 0.0364, 0.7082], ["Zn", 0.9997, 0.7193, 0.7791], ["O", 0.533, 0.6126, 0.9095], ["O", 0.3349, 0.6921, 0.6103], ["Zn", 0.8459, 0.0367, 0.8376], ["Zn", 0.0508, 0.0153, 0.7801], ["Zn", 0.4431, 0.8696, 0.7285], ["O", 0.6622, 0.8364, 0.9636], ["O", 0.338, 0.6848, 0.7112], ["Zn", 0.1659, 0.0233, 0.8284], ["O", 0.1758, 0.336, 0.6118], ["O", 0.86, 0.0551, 0.8777], ["Zn", 0.6894, 0.3157, 0.8857], ["Zn", 0.4114, 0.0252, 0.6891], ["Zn", 0.291, 0.3265, 0.7783], ["Zn", 0.9562, 0.3669, 0.6985], ["O", 0.5214, 0.437, 0.857], ["O", 0.8405, 0.0211, 0.6561], ["Zn", 0.8793, 0.7754, 0.8364], ["Zn", 0.6476, 0.3215, 0.6843], ["O", 0.3199, 0.5227, 0.7654], ["Zn", 0.1959, 0.7621, 0.8363], ["Al", 0.905, 0.6229, 0.8805], ["Zn", 0.8912, 0.534, 0.7307], ["Zn", 0.5021, 0.1689, 0.6329], ["Al", 0.4758, 0.6824, 0.7761], ["Zn", 0.995, 0.427, 0.8365], ["Al", 0.519, 0.8297, 0.8346], ["O", 0.3388, 0.1601, 0.9633], ["O", 0.9639, 0.9669, 0.821], ["O", 0.3465, 0.6823, 0.9595], ["Zn", 0.1729, 0.881, 0.8871], ["Zn", 0.3048, 0.1575, 0.8989], ["Zn", 0.7343, 0.1737, 0.7311], ["O", 0.7296, 0.6195, 0.8157], ["O", 0.3253, 0.5002, 0.6535], ["Zn", 0.6594, 0.4878, 0.6295], ["Zn", 0.0158, 0.6897, 0.6311], ["O", 0.7774, 0.1884, 0.7694], ["O", 0.225, 0.3301, 0.7102], ["Zn", 0.5195, 0.4669, 0.6803], ["O", 0.4328, 0.0921, 0.9138], ["O", 0.9795, 0.8343, 0.6545], ["O", 0.1145, 0.9814, 0.9135], ["O", 0.3167, 0.3042, 0.9199], ["Zn", 0.7748, 0.7744, 0.7397], ["O", 0.9165, 0.145, 0.9308], ["O", 0.5835, 0.0259, 0.7074], ["Zn", 0.6856, 0.1723, 0.8326], ["O", 0.0087, 0.3666, 0.6604], ["Zn", 0.4765, 0.2236, 0.7956], ["O", 0.9599, 0.8517, 0.7563], ["Zn", 0.0275, 0.3484, 0.939], ["O", 0.4659, 0.3345, 0.6527], ["Al", 0.5986, 0.5258, 0.8888], ["O", 0.0855, 0.2045, 0.7705], ["O", 0.9593, 0.6359, 0.9146], ["Zn", 0.947, 0.9729, 0.6808], ["O", 0.6626, 0.3355, 0.9612], ["O", 0.493, 0.9795, 0.6124], ["O", 0.2739, 0.9092, 0.7173], ["O", 0.998, 0.7253, 0.7138], ["O", 0.4891, 0.8382, 0.7643], ["Zn", 0.4242, 0.2316, 0.849], ["O", 0.8299, 0.1609, 0.6114], ["O", 0.6657, 0.3139, 0.8107], ["Zn", 0.5665, 0.6122, 0.8343], ["O", 0.8919, 0.1685, 0.7109], ["O", 0.6342, 0.4212, 0.9108], ["Zn", 0.6604, 0.8058, 0.8932], ["Zn", 0.9975, 0.1633, 0.6301], ["O", 0.8475, 0.4611, 0.8622], ["Zn", 0.8332, 0.3217, 0.6318], ["Zn", 0.7102, 0.4632, 0.8368], ["Zn", 0.4552, 0.974, 0.8843], ["O", 0.3138, 0.209, 0.8142], ["Zn", 0.6051, 0.1695, 0.9375], ["O", 0.202, 0.7035, 0.652], ["Zn", 0.1461, 0.5404, 0.7658], ["O", 0.4683, 0.0771, 0.7726], ["O", 0.167, 0.3326, 0.9627], ["O", 0.1789, 0.5033, 0.9176], ["O", 0.1545, 0.5821, 0.8499], ["O", 0.4727, 0.3528, 0.7673], ["Zn", 0.4086, 0.1732, 0.743], ["O", 0.147, 0.8548, 0.8081], ["Zn", 0.8119, 0.3759, 0.7825], ["Zn", 0.3191, 0.9852, 0.9449], ["O", 0.9891, 0.4843, 0.9601], ["Al", 0.3287, 0.3325, 0.6306], ["O", 0.4663, 0.684, 0.812], ["O", 0.1651, 0.7268, 0.762], ["O", 0.5304, 0.8041, 0.6582], ["O", 0.7631, 0.6507, 0.8744], ["O", 0.0178, 0.9976, 0.9642], ["O", 0.1598, 0.8206, 0.9604], ["O", 0.1838, 0.1947, 0.655], ["Zn", 0.168, 0.66, 0.9392], ["Zn", 0.7439, 0.0888, 0.6803], ["Zn", 0.8439, 0.9689, 0.9494], ["O", 0.7624, 0.2433, 0.9121], ["O", 0.008, 0.4443, 0.7943], ["Zn", 0.4856, 0.663, 0.6271], ["O", 0.8285, 0.5463, 0.7672], ["O", 0.7926, 0.8153, 0.7017], ["Zn", 0.8491, 0.8381, 0.6265], ["Zn", 0.6484, 0.5304, 0.7768], ["Zn", 0.3493, 0.5187, 0.7246], ["Zn", 0.2719, 0.19, 0.6908], ["Zn", 0.8254, 0.4964, 0.9412], ["O", 0.8892, 0.2288, 0.829], ["O", 0.3939, 0.8597, 0.8501], ["Zn", 0.1672, 0.697, 0.7185], ["O", 0.0102, 0.0073, 0.6105], ["O", 0.6634, 0.3277, 0.6117], ["Zn", 0.6127, 0.7612, 0.6877], ["Zn", 0.0562, 0.1834, 0.729], ["O", 0.0528, 0.4948, 0.7285], ["O", 0.029, 0.765, 0.86], ["Zn", 0.6625, 0.6694, 0.9435], ["O", 0.6803, 0.2021, 0.6587], ["O", 0.4856, 0.4934, 0.6114], ["Zn", 0.175, 0.0139, 0.6333], ["O", 0.6207, 0.7852, 0.8555], ["O", 0.6733, 0.8208, 0.6107], ["Zn", 0.2844, 0.9145, 0.7758], ["O", 0.5626, 0.1703, 0.8611], ["O", 0.4979, 0.504, 0.9616], ["Al", 0.7858, 0.1019, 0.9053], ["O", 0.649, 0.9877, 0.819], ["Zn", 0.3355, 0.6735, 0.6725], ["O", 0.3309, 0.184, 0.611], ["O", 0.9905, 0.5039, 0.613], ["O", 0.3462, 0.9977, 0.6518], ["Zn", 0.6071, 0.0187, 0.7811], ["O", 0.271, 0.7969, 0.9047], ["Zn", 0.5072, 0.8469, 0.9431], ["O", 0.6257, 0.6822, 0.7643], ["Zn", 0.1739, 0.1701, 0.947], ["Al", 0.1103, 0.9108, 0.7292], ["O", 0.724, 0.5211, 0.669], ["O", 0.5267, 0.584, 0.7068], ["O", 0.4483, 0.213, 0.7044], ["Zn", 0.6666, 0.9789, 0.6295], ["O", 0.1783, 0.8467, 0.6102], ["O", 0.7753, 0.3536, 0.7137], ["Zn", 0.988, 0.81, 0.9387], ["Zn", 0.4891, 0.3396, 0.9422], ["Al", 0.3214, 0.8468, 0.6292], ["O", 0.8166, 0.8381, 0.919], ["O", 0.6118, 0.9492, 0.9091], ["Zn", 0.8712, 0.6945, 0.6836], ["Zn", 0.956, 0.2442, 0.79], ["O", 0.2154, 0.038, 0.7568], ["O", 0.8294, 0.6565, 0.6118], ["O", 0.8244, 0.6621, 0.9616], ["Zn", 0.1599, 0.5148, 0.6312], ["O", 0.5036, 0.0048, 0.9621], ["Zn", 0.2099, 0.6155, 0.886], ["Zn", 0.1646, 0.351, 0.6742], ["O", 0.2577, 0.0625, 0.8643], ["Zn", 0.9679, 0.996, 0.8975], ["Zn", 0.3399, 0.4928, 0.9338]]}, "definitions": "The barrier for holes is the channel's valence edge less the insulator's, and that for electrons is the insulator's conduction edge less the channel's. By our own rule, the glass's valence edge passes over one filled level for every 20 anions, which in oxides usually puts it 0.2 to 0.7 eV under the highest, and with nitrogen can put it further. Its conduction edge passes over up to as many empty levels that are spread over fewer than ten atoms.", "run_times": ["r²SCAN and HSE06 on the channel's crystal (4 atoms): 11 s on 16 vCPUs (Intel Xeon).", "melt, quench and vibrations of the glass with PET-MAD, 6 runs (131 atoms): 2,830 to 7,394 s each on 4 vCPUs (AMD EPYC).", "r²SCAN relaxation of the glass in the DFT code, 6 runs (131 atoms): 247 to 919 s each on 16 vCPUs (AMD EPYC).", "levels of the glass in the DFT code, once with HSE06 and twice with dielectric-dependent PBE0, 6 runs (131 atoms): 426 to 666 s each on 16 vCPUs (AMD EPYC).", "melt and quench of the insulator on the channel with PET-MAD, 10 runs (331 atoms): 1,377 to 3,104 s each on 16 vCPUs (AMD EPYC).", "r²SCAN relaxation of the stack in the DFT code, 10 runs (421 atoms): 459 to 1,028 s each on 16 vCPUs (AMD EPYC, Intel Xeon)."]}